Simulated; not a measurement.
{"step": "CH3NH2* → CH3* + NH2*", "face": "RhAl(110)", "about": "Part of a network of reactions for the thermal atomic layer deposition of RhAl on itself. The slab was cut from the crystal at rev-vdW-DF2's lattice (a = 2.990 Å), and is 6.4 Å thick, with its lowest 50% of atoms held and Al and Rh outermost. In rev-vdW-DF2 it had the lowest surface energy of 8 endings of 5 low-index faces that aren't polar, each in its smallest cell, at chemical potentials midway between those of the film's equilibria with its two neighbouring solids. In rev-vdW-DF2's tests of this slab with Cl, CO and an adatom, a finer k-mesh than the energies' moved an energy of adsorption by up to 0.04 eV (2.3%), a wider cell (where the site was the same) by 0.009 eV (0.5%), and more held layers by 0.06 eV (3.7%), where the percentages are of those energies' mean size.", "method": "Plane-wave PAW DFT in our DFT code. rev-vdW-DF2 made the structures and vibrations, from starts that learned potentials proposed, and r²SCAN+rVV10, optB88-vdW and RPBE are single points on those structures. optB88-vdW is close kin to rev-vdW-DF2, so their agreement shows little, and RPBE has no dispersion, so it binds large fragments too weakly. A star marks what is adsorbed. Each fragment is alone in its cell on a clean face, where a film that grows is crowded and rough. Energies are electronic, with no zero-point energy unless they say so. The slab is Al32Rh32, with its lowest 32 atoms held, in a cell of 1.01 nm² by 22.5 Å, with a dipole correction. Its k-mesh is 2×2 shifted for structures and 3×3 for energies, which are extrapolated from a Gaussian smearing of 0.2 eV. Each energy had a search for lower electronic states. rev-vdW-DF2's also tested for a magnet, and the other methods have spin only where it found one. Wavenumbers are with the slab held still, so by the reduced mass the stretch of a bond to one of its atoms is too low, by up to about half where that atom is much the lighter. Reactants and products are each at their lowest found, and apart, from runs that aren't among those timed here. Free molecules and solids were relaxed in rev-vdW-DF2 too, in cells and meshes of their own, and each method has one cutoff for them and the slab. Atoms count as bonded within 1.22 times the sum of their covalent radii plus 0.1 Å, and hollows of different stacking aren't told apart.", "search": "The learned potential PET-MAD began 18 scans and 40 guesses with the bonds half made, and refined the lowest, which it also tried at 24 other places. Another learned potential climbed from 32 copies of the lowest tops. DFT tried 3 of the lowest paths, and a lower one may exist. Moves between sites and conformers are taken to be faster than the step. One calculator jumped between all these structures, which is the likely cause of any warning on its trajectory's energy.", "known_errors": ["Against 15 barriers of small molecules on Ru, Rh, Ir and NiAl, derived from measurements (three are those of functionals that match molecular beams, one of them RPBE), the mean absolute error was 0.41 eV (46% of the mean size) in rev-vdW-DF2, 0.50 (55%) in r²SCAN+rVV10, 0.35 (39%) in optB88-vdW and 0.16 (18%) in RPBE. On average rev-vdW-DF2 put the 7 from the gas 0.56 eV (77%) too low, the 5 splittings on the surface 0.29 eV (31%) too low and the 3 recombinations 0.28 eV (22%) too high. In rev-vdW-DF2, 29 differences between them of over 0.2 eV (0.87 on average) were 58% off, and 86% had the right sign. So rev-vdW-DF2 missed our pass mark (0.2 eV and 25%, with differences under 50% off and 85% right in sign). RPBE met it. Trends between faces are barely tested. No measured case had a halogen, a precursor or a large ligand, or was on Mo or a silicide.", "A random 162 steps were searched again on PET-MAD alone, about three times as hard and from another seed. In rev-vdW-DF2 its top was over 0.1 eV lower (about 14% of a typical barrier) in 24, and that much higher in 11. Only 10 of the lower ones were converged saddles that lead to the products, and those were at most 0.5 eV lower.", "As a test of the program alone, VASP made r²SCAN+rVV10 single points on the same structures for 1099 steps of smaller fragments without spin. Its barriers differed from our DFT code's by a mean 0.004 eV (0.6% of their mean size), and by at most 0.03."], "outcome": "The top is a saddle that was converged on DFT's forces, with a negative curvature along its mode. DFT relaxations from its two sides gave the structures before and after it. Those could stop at 0.05 eV/Å, so either may be a shelf and no true minimum.", "top_above_the_reactants_eV": {"rev-vdW-DF2": 1.96, "r²SCAN+rVV10": 1.96, "optB88-vdW": 2.03, "RPBE": 2.2, "range": "0.24 eV, 12% of their mean size (0.07 eV without RPBE)"}, "top_above_the_free_molecule_eV": {"rev-vdW-DF2": 0.89, "r²SCAN+rVV10": 0.81, "optB88-vdW": 0.92, "RPBE": 1.71, "range": "0.90 eV, 83% of their mean size (0.11 eV without RPBE)", "signs": "agree"}, "reaction_energy_eV": {"rev-vdW-DF2": 0.05, "r²SCAN+rVV10": -0.13, "optB88-vdW": 0.11, "RPBE": 0.34, "range": "0.47 eV, 298% of their mean size (0.24 eV without RPBE)", "signs": "differ"}, "rates": {"about": "By transition-state theory, at kT/h over the highest in free energy of the top and the two sides, with no tunnelling, diffusion or count of equivalent paths. Where two fragments meet, a constant is per site, and is to be multiplied by both coverages. The adsorbate's atoms vibrate harmonically on a rigid slab, with imaginary modes and those under 50 cm⁻¹ raised to that, which understates the entropy of what is loosely bound.", "°C": [200, 300, 400], "forward": {"rev-vdW-DF2_zero_point_change_to_the_top_eV": -0.22, "rev-vdW-DF2_prefactor_over_the_top_at_300_°C_per_s": "1.7e+12", "log10_rate_constant_per_s": {"rev-vdW-DF2": [-6.4, -3.1, -0.7], "r²SCAN+rVV10": [-6.4, -3.0, -0.7], "optB88-vdW": [-7.1, -3.6, -1.2], "RPBE": [-8.9, -5.1, -2.5], "range": [2.5, 2.1, 1.8], "range_without_RPBE": [0.7, 0.6, 0.5]}}, "backward": {"rev-vdW-DF2_zero_point_change_to_the_top_eV": -0.06, "rev-vdW-DF2_prefactor_over_the_top_at_300_°C_per_s": "9.9e+12", "log10_rate_constant_per_s": {"rev-vdW-DF2": [-6.8, -3.3, -0.9], "r²SCAN+rVV10": [-8.7, -4.9, -2.2], "optB88-vdW": [-6.8, -3.3, -0.9], "RPBE": [-6.3, -2.9, -0.5], "range": [2.4, 2.0, 1.7], "range_without_RPBE": [1.9, 1.6, 1.3]}}, "from_the_gas": {"about": "Of an ideal gas that is trapped at every collision, and then either leaves or takes this step, on 15 sites a nm².", "collisions_per_site_and_s_at_10_Pa": [14000.0, 13000.0, 12000.0], "log10_chance_per_collision": {"rev-vdW-DF2": [-12.4, -10.9, -9.7], "r²SCAN+rVV10": [-11.5, -10.1, -9.1], "optB88-vdW": [-12.7, -11.1, -9.9], "RPBE": [-21.1, -18.0, -15.8], "range": [9.6, 7.9, 6.7], "range_without_RPBE": [1.2, 1.0, 0.8]}}}, "in_rev-vdW-DF2": {"apart": {"CH3NH2*": "N to 1 Al", "CH3*": "C to 1 Al and 2 Rh", "NH2*": "N to 1 Al and 1 Rh"}, "along_the_path": {"before": {"eV_against_the_top_on_the_structures_mesh": -2.02, "parting_C1–N5_Å": 1.49, "bonded": "N to 1 Al"}, "top": {"eV_against_the_top_on_the_structures_mesh": 0.0, "parting_C1–N5_Å": 2.12, "bonded": "C to 1 Rh; H to 1 Rh; N to 1 Al"}, "after": {"eV_against_the_top_on_the_structures_mesh": -1.91, "parting_C1–N5_Å": 3.64, "bonded": "C to 1 Rh; N to 1 Al and 1 Rh"}}, "at_the_top": {"bonds_to_the_slab_Å": {"C1–Rh(s)": [2.15], "H4–Rh(s)": [1.76], "N5–Al(s)": [1.91]}, "own_bonds_Å": {"C1–H2": 1.09, "C1–H3": 1.09, "C1–H4": 1.24, "N5–H6": 1.03, "N5–H7": 1.03}, "bader_charge_e": -0.51, "bader_charges_e": {"C1": -0.12, "H2": 0.05, "H3": 0.04, "H4": -0.0, "N5": -1.19, "H6": 0.36, "H7": 0.35}, "work_function_eV": {"clean": 5.05, "with_it": 4.25}, "d_band_centre_of_the_bonded_atoms_when_clean_eV": -1.61, "largest_move_of_a_slab_atom_Å": 0.19, "wavenumbers_cm-1": "516i 91 149 158 297 399 463 533 639 700 710 855 1156 1296 1426 1476 1695 3012 3097 3278 3386", "structure_Å": "C1 0.00 0.00 2.06; H2 0.77 0.54 2.61; H3 -0.78 -0.40 2.71; H4 0.58 -1.03 1.67; N5 -1.08 1.81 1.88; H6 -2.01 1.48 2.14; H7 -0.79 2.54 2.55; Rh(s) 0.27 -0.57 0.00; Al(s) -0.56 1.91 0.04"}}, "notes": ["No barrier was sought between the gas and its adsorbed state."], "run_times": ["a search for a fragment's poses with the learned potential PET-MAD (71 atoms): 106 s on 16 vCPUs (AMD EPYC).", "a search for a step's saddles with the learned potential PET-MAD (71 atoms): 1,305 s on 16 vCPUs (AMD EPYC).", "rev-vdW-DF2 search for a saddle and its ends in our DFT code, with the learned potential PET-MAD choosing the steps, 2 runs (71 atoms): 352 to 2,082 s each on 16 vCPUs (AMD EPYC, Intel Xeon).", "rev-vdW-DF2 relaxation of a slab in our DFT code (64 atoms): 21 s on 16 vCPUs (AMD EPYC).", "rev-vdW-DF2 single point on a slab in our DFT code, with a search for lower electronic states, 3 runs (64 to 71 atoms): 12 to 162 s each on 16 vCPUs (AMD EPYC).", "r²SCAN+rVV10 single point on a slab in our DFT code, with a search for lower electronic states, 2 runs (64 to 71 atoms): 55 to 132 s each on 16 vCPUs (AMD EPYC, Intel Xeon).", "optB88-vdW single point on a slab in our DFT code, with a search for lower electronic states, 2 runs (64 to 71 atoms): 19 to 31 s each on 16 vCPUs (AMD EPYC).", "RPBE single point on a slab in our DFT code, with a search for lower electronic states, 2 runs (64 to 71 atoms): 16 to 25 s each on 16 vCPUs (AMD EPYC).", "searches for saddles and their ends with a learned potential, and not DFT (71 atoms): 39 s on one shared H100.", "rev-vdW-DF2 force constants of an adsorbate by finite differences in our DFT code, 2 runs (71 atoms): 154 to 267 s each on 16 vCPUs (AMD EPYC)."]}